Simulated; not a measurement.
{"material": "amorphous Si₃₀Ge₁₉S₃₇Te₁₄", "nominal_atomic_percent": {"Ge": 19.0, "S": 37.0, "Si": 30.0, "Te": 14.0}, "how_its_cells_were_made": "A learned potential (a NEP) cooled 6 melts of about 100 atoms (starting temperature 1200 K) at 0.7 K/ps, under 0.3 GPa, and another, PET-MAD, annealed them. VASP, in r²SCAN+rVV10 without spin, then relaxed each glass's atoms and volume at 0 K. The melts were cooled under a load, which was chosen to bring six trial glasses near their measured densities. So fast a quench leaves more disorder than a real glass has, and the composition may really crystallise or unmix.", "cell": "Number 1 of 6. One cell's values scatter about the glass's.", "atoms_in_the_cell": {"Ge": 19, "S": 37, "Si": 30, "Te": 14}, "structure": {"method": "A learned potential's quench, last relaxed in r²SCAN+rVV10 by our DFT code.", "cubic_cell_side_angstrom": 13.734, "positions_angstrom": {"Ge": [[7.99, 6.64, 0.2], [7.81, 7.88, 3.72], [4.83, 7.23, 9.84], [10.4, 6.68, 8.64], [13.52, 5.53, 7.82], [3.04, 11.08, 9.82], [1.79, 3.82, 11.28], [4.67, 12.9, 10.64], [4.72, 10.25, 1.32], [5.44, 12.53, 0.79], [12.42, 5.05, 11.7], [3.07, 5.29, 9.33], [11.48, 5.96, 6.41], [8.22, 4.23, 0.45], [3.89, 1.61, 11.02], [1.46, 12.92, 2.13], [10.99, 8.94, 9.76], [10.16, 5.51, 10.87], [6.64, 4.06, 10.81]], "S": [[8.78, 1.77, 4.65], [8.26, 13.01, 12.13], [7.22, 10.46, 6.44], [3.53, 3.86, 0.16], [0.73, 8.63, 5.31], [4.65, 2.29, 4.86], [9.63, 11.72, 3.68], [7.54, 4.63, 5.89], [10.49, 2.07, 12.95], [12.16, 4.16, 1.39], [1.6, 0.84, 9.18], [8.49, 0.33, 1.54], [6.11, 1.99, 12.06], [3.83, 12.85, 6.91], [10.54, 9.13, 5.88], [5.03, 6.32, 5.19], [8.96, 10.02, 0.68], [1.8, 2.32, 2.77], [10.43, 12.62, 6.91], [11.77, 0.76, 2.96], [0.56, 12.07, 7.47], [3.08, 6.52, 2.38], [5.02, 5.67, 11.74], [9.88, 5.02, 3.51], [6.58, 12.94, 4.45], [11.99, 13.29, 9.88], [3.17, 13.04, 3.72], [9.51, 10.66, 9.69], [6.61, 10.02, 11.95], [1.12, 11.74, 11.08], [12.75, 11.46, 4.47], [11.22, 7.95, 1.76], [0.57, 7.5, 8.75], [12.49, 10.07, 8.46], [1.38, 1.5, 5.92], [8.91, 2.19, 10.1], [10.81, 3.71, 6.66]], "Si": [[0.31, 12.83, 9.5], [5.47, 2.16, 2.87], [2.82, 1.31, 4.37], [3.53, 2.21, 1.51], [10.13, 3.65, 1.83], [4.14, 7.72, 3.83], [9.17, 3.47, 11.86], [9.09, 8.14, 1.72], [6.29, 12.16, 12.3], [7.49, 0.77, 10.83], [1.76, 7.76, 6.99], [5.9, 10.92, 4.81], [11.53, 12.36, 2.96], [3.72, 11.01, 5.73], [12.3, 3.21, 13.2], [6.43, 4.25, 2.26], [9.78, 1.53, 2.78], [6.57, 0.08, 2.5], [11.12, 11.67, 8.72], [8.41, 8.75, 5.94], [11.04, 9.59, 0.35], [5.01, 9.04, 12.98], [10.8, 11.19, 5.38], [6.85, 5.67, 4.14], [1.9, 13.68, 7.28], [4.58, 5.4, 1.3], [5.64, 6.82, 13.48], [9.34, 3.77, 5.17], [2.53, 9.4, 4.41], [5.85, 9.2, 3.18]], "Te": [[2.19, 5.25, 6.64], [3.21, 0.06, 0.08], [12.23, 11.77, 0.63], [6.55, 13.4, 8.84], [3.93, 9.0, 7.35], [7.94, 7.43, 8.07], [0.39, 1.64, 12.77], [12.34, 8.95, 12.02], [4.88, 3.28, 8.87], [8.63, 7.44, 11.57], [0.85, 6.08, 12.53], [13.27, 3.61, 9.62], [3.04, 8.82, 11.42], [2.08, 10.15, 1.92]]}}, "density": {"method": "The volume that VASP's r²SCAN+rVV10 gave after the learned potential's quench.", "known_error": "It was about 4% under the measured density in 32 chalcogenide glasses and films.", "g_per_cm3": 3.33}, "thermal_conductivity": {"method": "Calculated by the harmonic theory of Allen and Feldman, in r²SCAN+rVV10 without spin, by our plane-wave PAW DFT code. That relaxed the cell's atoms again at its volume, to 0.003 eV/Å, and found its force constants by perturbation theory, at 300 eV and Γ. They were interpolated to 4×4×4 wavevectors. The long-ranged forces of the Born charges are left out in this cell, where the filled and empty levels at that k-point, which may be a defect's, lie within 0.5 eV, and the levels there are smeared by 0.05 eV. A mode's diffusivity sums its couplings to the others by the heat flux, and we gave that sum's delta function a Gaussian's standard deviation of 0.63 meV, which is four spacings of the lower half of the modes. The modes have Bose–Einstein statistics, and the structure is frozen at every temperature. Anharmonicity, the long free paths of sound waves, any electrons' heat and a film's interfaces are left out.", "known_error": "It usually reads low, and it failed its check on changes. For about 35 chalcogenide glasses and films at room temperature, it gave a median of about 0.75 of the measured value, and 0.6 to 1.15 for eight in ten. Most bulk selenides read about 0.7, as did Ge₂Sb₂Te₅, the best-measured film, while one laboratory's films and two Te-rich glasses mostly read high. It followed the changes among bulk Ge–Ga–Se glasses, but among like tellurides it did worse than assuming none. Other temperatures are unchecked, and many such glasses soften or crystallise below 600 K.", "at_300_k_w_per_m_k": 0.206, "along_x_y_and_z_at_300_k_w_per_m_k": [0.179, 0.25, 0.189], "by_temperature_w_per_m_k": {"100 K": 0.167, "150 K": 0.187, "200 K": 0.197, "250 K": 0.203, "300 K": 0.206, "400 K": 0.21, "500 K": 0.212, "600 K": 0.213}}, "run_times": ["r²SCAN+rVV10 relaxation, perturbation theory and Allen–Feldman sums in our DFT code (100 atoms): 470 s on 16 vCPUs (AMD EPYC)."]}